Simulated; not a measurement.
{"formula": "CsCaF3", "space_group": "Pm-3m", "property": "point defect", "of": {"defect": "O on F's site"}, "method": {"name": "r²SCAN supercell at one k-point, searched from several starting structures in PBEsol, corrected for its size, and set against HSE06's band edges", "program": "VASP 6.6.1, with our DFT code for the band edges and the permittivity, and pydefect 0.10.1 for the correction", "known_error": "Twenty-four acceptors' levels were 0.26 eV from measured ones on average, and mostly too deep; formation energies were 0.5 eV off for Schottky and Frenkel pairs, nearly all in halides, and a like calculation of neutral oxygen vacancies was 0.8 eV off."}, "notes": ["Each charge's spin was chosen at a k-point that splits degenerate levels, and in PBEsol unless another came close there, so a higher one may be the true one. Only the nearest neighbours are listed, so longer bonds may be left out.", "The remaining notes are on the crystal's structure and ground state.", "The gap of a halide in r²SCAN is typically 25 to 35% too narrow, by our tests."], "caution": "Some of these results are doubtful; see the notes after them.", "structure": {"cell": {"a": 4.517}, "sites": [["Cs", "1a", 0, 0, 0], ["Ca", "1b", 0.5, 0.5, 0.5], ["F", "3c", 0, 0.5, 0.5]], "relaxed_in": "r²SCAN", "starting_structure": "a calculated one from the Materials Project"}, "values": {"stable_charges": null, "transition_levels": null, "formation_energy_with_fermi_level_at_valence_band_top_eV": null, "formation_energy_with_fermi_level_in_mid_gap_eV": null}, "ground_state": {"method": "r²SCAN", "program": "our DFT code", "energy_above_hull_meV_per_atom": 0, "magnetic_order": "none"}, "notes_on_the_results": {"notes": ["Charges from +3 to −1 were calculated, in a supercell of 50 atoms whose images lie 10.1 Å apart. There, at one mean-value k-point, away from Γ, VASP relaxed 20 defect structures with PBEsol, and then, with r²SCAN, the best at each charge that the defect held. A relaxation stops, often at its first step in the second functional, once it is predicted to gain under 4 meV more in the first or 8 meV in the second, and that gain is counted. One that runs out of steps may have up to 50 meV left. The size correction (after Kumagai and Oba) uses a static permittivity of 8.1.", "The band edges are HSE06's, by our DFT code, 9.2 eV apart. Aligned by the mean electrostatic potential, HSE06's valence-band top lies 1.04 eV below r²SCAN's, and its conduction-band bottom 0.16 eV above r²SCAN's, whose gap is 8.04 eV with the supercell's settings. Unless it is said below, a deep level stays put while those edges move, so its depth changes by that edge's shift.", "The defect's levels aren't settled, since at a charge of +2 a run didn't finish or didn't settle.", "The study goes on without counting those runs of the defect, so none of the numbers below is settled. As the Fermi level rises through the gap, the defect's charge goes from +2 to +1, then 0, then −1. (+2/+1) lies 0.74 eV above the valence-band top and 8.50 eV below the conduction-band bottom. (+1/0) lies 1.79 eV above the valence-band top and 7.45 eV below the conduction-band bottom. (0/−1) lies 4.87 eV above the valence-band top and 4.37 eV below the conduction-band bottom. A missing state could only deepen the acceptor level.", "At a charge of −1, it has 2 Ca at 2.16 Å and 4 Cs at 3.10 Å, where F had 2 Ca at 2.26 Å and 4 Cs at 3.19 Å. At a charge of 0, with one unpaired electron and 94% of the atoms' spin on one O, it has 2 Ca at 2.32 Å and 4 Cs at 3.18 Å, where F had 2 Ca at 2.26 Å and 4 Cs at 3.19 Å. At a charge of +1, with two unpaired electrons and 86% of the atoms' spin on one O, it has 2 Ca at 2.50 Å, 2 F at 3.04 Å and 4 Cs at 3.32 Å, where F had 2 Ca at 2.26 Å, 4 Cs at 3.19 Å and 2 F at 3.19 Å. At a charge of +2, with one unpaired electron and 62% of the atoms' spin on one O, it has 1 F at 1.41 Å and 2 Cs at 3.18 Å, where F had 2 Ca at 2.26 Å and 4 Cs at 3.19 Å (of which 2 Cs are now 3.65 Å away and 2 Ca are now 2.52 to 2.56 Å away), and one F atom has moved 2.1 Å towards the defect's site.", "Formation energy, not settled: 1.37 eV with the Fermi level in mid-gap (−1.16 eV at the valence-band top and −3.00 eV at the conduction-band bottom), under the conditions of growth that favour the defect most, with chemical potentials, counted from the elements at 0 K, of −1.10 eV for O and −3.81 eV for F, in equilibrium with O₂ gas at 1000 K and 1 bar, solid CaO from the Materials Project and solid Cs₃Ca₂F₇ from OQMD. Where the energy is below zero, the defect would form until it had moved the Fermi level.", "At a charge of −1 the defect can capture a hole from the valence-band top, which frees 4.87 eV. Its luminescence isn't settled, since its levels aren't, so these numbers are only for information. The atoms then move, by 2.9 amu^½ Å in mass-weighted distance, and give 1.25 eV to phonons, so the emission peaks at 3.62 eV. Of that relaxation, 0.65 eV is the correction for the cell's size, mostly for the ions' polarisation beyond it. The motion and its forces are only those within the cell. By the forces that set off that motion, the phonons' mean energy is 40 meV, and so the Huang–Rhys factor is 31. That makes the band 0.53 eV wide at half its height in the cold, and 0.65 eV at 300 K. The two states' parabolas cross 2.6 eV up, which is the classical barrier to capture without light. Any error in HSE06's gap passes into these energies.", "At a charge of +2 at least one starting structure didn't settle, or rearranged the whole cell, and is left out."]}, "run_times": {"this_property": ["Our DFT code, r²SCAN single point (5 atoms, 5×5×5 k-mesh): 4 s on 4 vCPUs (Intel Xeon).", "Our DFT code, HSE06 single point with band energies (5 atoms, 54 k-points, bands at 1 k-point): 6 s on 16 vCPUs (AMD EPYC).", "Our DFT code, r²SCAN single point with band energies (5 atoms, 256 k-points, bands at 4 k-points): 5 s on 4 vCPUs (Intel Xeon).", "Our DFT code, r²SCAN DFPT Γ-point phonons, permittivity and Born charges with their ground state (5 atoms, 5×5×5 k-mesh, further k-points of its own for the field's response): 15 s on 4 vCPUs (AMD EPYC).", "pydefect, finite-size charge corrections, 22 runs: 1 to 3 s each on 4 vCPUs, summing to 39 s.", "Its runs, timed or not, include those on the perfect crystal, and any on an element, but not those behind its hull of competing phases."]}}